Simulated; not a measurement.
{"what": "One Br atom of 25 eV hits a monolayer of MoS₂, along the normal, as an ion from a plasma would", "aimed_at": "point 1 of an evenly scattered sequence", "series": "Other records change one of the energy, the projectile, the angle, the aim and the surface.", "method": "Born–Oppenheimer dynamics on r²SCAN forces from plane-wave PAW DFT in VASP, at a cutoff of 400 eV, with the PAW files S_GW, Mo_sv_GW and Br_GW, the Γ point, Gaussian smearing of 0.08 eV and no dipole correction. Our script moved the atoms by velocity Verlet, with a varying time step. The slab was relaxed in r²SCAN, to forces of 0.01 eV/Å, and starts at rest, with no thermal or zero-point motion. The Br arrives as a neutral atom with 25 eV far from the surface, and stands for an ion that has been neutralised on its way in. It starts spin-polarised, and the total spin is free to change. Atoms over 7.1 Å to the side of the first contact have a weak friction, which takes up what would have spread sideways, unless the projectile has touched them or they're off their sites. Spin-polarised states are tried as atoms come loose. They're also tried every 70 steps while a bond is broken. From 163 fs on, up to 32 more trials come every four steps while a recoil of B, C, N, O, S, Se, Mo or W that has been torn from its bonds has no moment, or has come back with a high spin (when a lower one is tried), and up to 20 of them every ten steps while a bond is broken and there's no spin. A torn recoil counts as loose. If a trial's state is lower, and the atom or group that gains the moment is loose, that gets the difference back as motion, having been pulled back by too high a state. Otherwise the difference is lost. Whatever comes clear of the slab is taken out of the cell, and its energy is corrected for the rest of its way by calculating it and the slab apart. The run ends 60 fs after the last atom had 1 eV or was on its way out, or at a limit of time or steps. It goes on for up to 510 fs after the hardest collision while a halogen, or a projectile heavier than He, is driven in and most of the energy is potential, since it may then rebound. If a bond has changed, or the slab has gained or lost an atom, it's then relaxed with its back held, which is a sudden quench. Any fall to another spin state that VASP made by itself, between trials, counts in the total's error.", "surface": "The sheet has the bulk crystal's lattice, and hangs free. For this impact it was repeated sideways, to 2.25 times the area. The cell is Mo₃₆S₇₂, over 314 Å², and 3.1 Å thick.", "known_errors": "This is one trajectory, and no yield or mean. The first collision changes smoothly with the aim and the energy, but what leaves and what damage stays can change wholly with a shift of a few tenths of an Å, as a real surface's vibrations would bring. The surface is undamaged, where one under a plasma is soon disordered. The electrons stay in their ground state, so an ion's neutralisation energy and any heating of the electrons are left out. Along the part of its path that lies no more than 1 Å outside the slab, Lindhard and Scharff's formula puts the projectile's loss to them at 1.4 eV (5% of its energy), which is only a rough guide for so slow an atom. The usual cells' sizes and frictions were tested with the learned potential NEP89 and a ZBL repulsion, on 780 impacts of Ar at 25 to 75 eV on 13 surfaces, against cells of about 800 to 1,500 atoms, which for the amorphous ones were wider but no deeper. The projectile's fate was the same in 97%, and the energy that it kept differed by a mean 0.4% of the impact's. Where either cell lost an atom off its top, both lost as many in about 70%. The counts of broken bonds differed by 28% of their mean. The sheet has no substrate, which would stiffen it, and could catch or send back what passes through. This sort of impact hasn't been checked against measurements.", "depths": "Depths count down from the host's top, which is the highest atom of its own elements in the slab at rest, outside any loose molecule, and are negative above that. Bonds are judged by distance.", "first_atoms_near_the_line_of_flight_in_r²SCAN": [{"atom": "S", "depth_Å": 0.0, "off_the_line_by_Å": 1.44, "bonded_to": "3 Mo", "its_shortest_bond_Å": 2.4, "Bader_charge_e": -0.65}, {"atom": "S", "depth_Å": 0.0, "off_the_line_by_Å": 1.89, "bonded_to": "3 Mo", "its_shortest_bond_Å": 2.4, "Bader_charge_e": -0.65}, {"atom": "Mo", "depth_Å": 1.56, "off_the_line_by_Å": 1.42, "bonded_to": "6 S", "its_shortest_bond_Å": 2.4, "Bader_charge_e": 1.29}, {"atom": "Mo", "depth_Å": 1.56, "off_the_line_by_Å": 1.91, "bonded_to": "6 S", "its_shortest_bond_Å": 2.4, "Bader_charge_e": 1.29}], "outcome_in_r²SCAN": "The Br stays, and once relaxed lies 2.5 Å above the host's top, bonded to 1 S (2.61 Å). Nothing leaves within 664 fs. Once relaxed, the slab's remaining atoms are within 0.1 Å of their places, and no bond between them is broken or new.", "the_trajectory_in_r²SCAN": {"fs": 664, "steps": 200, "the_projectile's_greatest_depth_Å": 1.33, "its_closest_approaches_Å": {"Mo": 2.23, "S": 1.76}, "greatest_kinetic_energy_of_one_of_the_slab's_atoms_eV": {"S": {"in_the_trajectory": 4.02, "from_a_head-on_collision_of_two_free_atoms": 20.44}, "Mo": {"in_the_trajectory": 3.77, "from_a_head-on_collision_of_two_free_atoms": 24.79}}, "where_the_energy_is_at_the_end_eV": {"the_motion_of_all_that_left": 0.0, "the_motion_of_all_that_stayed": 7.15, "potential_energy": 11.92, "taken_up_by_friction": 5.46, "lost_in_changes_of_electronic_state": 0.04, "lost_by_the_total's_error": 0.44}, "some_steps": {"columns": ["fs", "the projectile's depth, Å", "its kinetic energy, eV", "its nearest atom, Å", "the slab's kinetic energy, eV", "the potential energy, eV"], "rows": [[1.2, -3.61, 25.21, "S 3.89", 0.0, -0.21], [9.2, -2.98, 25.35, "S 3.31", 0.0, -0.34], [17.3, -2.35, 25.31, "S 2.75", 0.0, -0.3], [25.4, -1.72, 24.0, "S 2.23", 0.03, 0.98], [34.0, -1.1, 18.22, "S 1.82", 0.51, 6.28], [38.3, -0.83, 13.78, "S 1.76", 1.95, 9.29], [46.9, -0.41, 7.95, "S 2.00", 5.71, 11.31], [65.3, 0.22, 3.38, "Mo 2.23", 9.43, 12.13], [222.4, 0.74, 1.35, "Mo 2.55", 7.08, 15.92], [339.6, -0.36, 1.23, "S 2.51", 9.01, 12.89], [458.8, -1.38, 0.38, "S 2.83", 8.52, 12.67], [625.6, -2.46, 0.78, "S 2.35", 7.88, 10.77]]}}, "the_hardest_collision": {"about": "The step with the greatest force on the projectile, before anything had left. Its potential energy counts from the slab at rest and the projectile far away, and is a single point in each method on r²SCAN's structures.", "fs": 38.3, "depth_Å": -0.83, "nearest_atom": "S", "distance_Å": 1.76, "r²SCAN_force_eV_per_Å": 20.1, "the_projectile's_kinetic_energy_eV": 13.78, "potential_energy_eV": {"r²SCAN": 9.29, "r²SCAN+rVV10": 9.07, "PBEsol": 8.18, "RPBE": 9.8}, "the_methods'_spread": "1.62 eV, which is 6% of the impact's energy"}, "afterwards": {"about": "The slab was relaxed in r²SCAN to forces of 0.07 eV/Å, which can leave a few tenths of an eV of strain. The lasting energy is that of this slab over the untouched slab's and the free projectile's. The other methods' are single points on r²SCAN's structures. One k-point couples the damage to its periodic images, so each method's value includes +0.00 eV, by which a shifted 2×2 mesh changes r²SCAN's on the same structures. Places are given less the layer's own drift and ripples.", "lasting_energy_eV (negative is downhill)": {"r²SCAN": -0.57, "r²SCAN+rVV10": -0.71, "PBEsol": -0.82, "RPBE": -0.38}, "methods_on_its_sign": "they agree", "net_moment_before_and_after_μB": [0.0, 1.0], "the_projectile's_place": "0.52 -1.26 2.55"}, "starting_structure": {"about": "36 atoms at and beneath the first contact, relaxed in r²SCAN. All places are in Cartesian Å, with x and y from the aim, and z from the host's top. The line of flight crosses x = y = 0 at z = 2.00.", "cell": [[-19.039, 0.0, 0.0], [-9.52, -16.488, 0.0], [0.0, 0.0, 17.1]], "r²SCAN_gap_on_these_k-points_eV": 1.78, "atoms": ["S 0.26 -1.41 0.00", "S -1.33 1.34 0.00", "S 1.84 1.34 0.00", "S -2.92 -1.41 0.00", "S 3.43 -1.41 0.00", "S 0.26 4.08 0.00", "S -1.33 -4.16 0.00", "S 1.84 -4.16 0.00", "S -4.50 1.34 0.00", "S -2.92 4.08 0.00", "S 5.02 1.34 0.00", "S 3.43 4.08 0.00", "Mo -1.33 -0.50 -1.56", "Mo 1.84 -0.50 -1.56", "Mo 0.26 2.25 -1.56", "Mo 0.26 -3.25 -1.56", "Mo -2.92 2.25 -1.56", "Mo 3.43 2.25 -1.56", "Mo -2.92 -3.25 -1.56", "Mo -4.50 -0.50 -1.56", "Mo 3.43 -3.25 -1.56", "Mo 5.02 -0.50 -1.56", "Mo -1.33 5.00 -1.56", "Mo 1.84 5.00 -1.56", "S 0.26 -1.41 -3.11", "S -1.33 1.33 -3.11", "S 1.84 1.33 -3.11", "S -2.92 -1.41 -3.11", "S 3.43 -1.41 -3.11", "S 0.26 4.08 -3.11", "S -1.33 -4.16 -3.11", "S 1.84 -4.16 -3.11", "S -4.50 1.33 -3.11", "S -2.92 4.08 -3.11", "S 5.02 1.33 -3.11", "S 3.43 4.08 -3.11"]}, "run_times": ["r²SCAN relaxation in VASP (108 atoms): 1,553 s on 32 vCPUs (AMD EPYC).", "single points of a free atom or molecule in VASP, in several spin states (r²SCAN) (1 atoms): 69 s on 16 vCPUs (AMD EPYC).", "a leg of a r²SCAN trajectory in VASP, 10 runs (109 atoms): 4,542 to 7,687 s each on 32 vCPUs (AMD EPYC, Intel Xeon).", "single points in VASP (r²SCAN, r²SCAN+rVV10, PBEsol, RPBE), 3 runs (108 to 109 atoms): 819 to 1,465 s each on 32 vCPUs (AMD EPYC, Intel Xeon).", "single points of a free atom or molecule in VASP, in several spin states (r²SCAN, r²SCAN+rVV10, PBEsol, RPBE) (1 atoms): 70 s on 16 vCPUs (AMD EPYC).", "r²SCAN relaxation in VASP, after an impact (109 atoms): 6,012 s on 32 vCPUs (AMD EPYC).", "single point in VASP (r²SCAN), 2 runs (108 to 109 atoms): 1,267 to 2,671 s each on 32 vCPUs (AMD EPYC).", "r²SCAN single point in VASP, with Bader's charges by critic2 (108 atoms): 309 s on 32 vCPUs (AMD EPYC)."]}